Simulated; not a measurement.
{"formula": "V3Au", "space_group": "Pm-3n", "property": "surface energy and work function", "of": {"face": "(1 1 0)", "termination": "half a plane of Au, with V at 0.87 Å beneath it as cut"}, "method": {"name": "r²SCAN on a slab", "program": "dft", "known_error": "In our r²SCAN tests on four faces of Fe and Ni, work functions were 0.25 to 1.0 eV too low, and Fe's mean surface energy matched measurement; other magnets' are untested."}, "notes": ["The slab was started in the crystal's magnetic order, and no other was tried at the face.", "The surface stress is rough: in our test on one face of a metal, it went from 0.8 to 1.9 N/m with the mesh and the thickness.", "The moments are sizes, for each element's outermost atoms, however deep those lie. Each is within a sphere whose radius is about 0.4 of its atom's shortest bond, so a change in that bond at the face changes the value by that alone.", "The cut leaves half of one plane on each side, and a face that ends in a whole plane can have very different values.", "The cut breaks 35.7 V–Au (2.72 to 2.74 Å) and 29.7 V–V (2.44 to 3.00 Å) bonds per nm², for the two new faces together.", "The slab is bare and stoichiometric. A learned potential (PET-OMat) chose its cut and starting positions, from which r²SCAN relaxed it. A reconstruction may have been missed, and no other thickness was tried.", "The values leave out spin–orbit coupling.", "The remaining notes are on the crystal's structure and ground state.", "r²SCAN can give a metal moments that are too large, or that the real one lacks, and can choose the wrong order."], "caution": "The crystal's structure or ground state is in some doubt; see the notes after the results.", "structure": {"cell": {"a": 4.884}, "sites": [["V", "6c", 0.25, 0, 0.5], ["Au", "2a", 0, 0, 0]], "relaxed_in": "r²SCAN", "starting_structure": "a calculated one from the Materials Project", "slab": {"atoms": 24, "thickness_A": 10.4, "surface_cell": {"a": 4.88, "b": 6.89, "gamma": 89.5}}}, "values": {"surface_energy_J_per_m2": 2.43, "work_function_eV": 4.22, "tensile_surface_stress_averaged_over_directions_N_per_m": 1.7, "outer_atoms_move_out_from_slab_middle_A": {"Au": -0.03}, "moment_within_spheres_of_topmost_atoms_μB": {"V": 2.09}, "their_moment_within_spheres_in_the_crystal_μB": {"V": 1.15}}, "ground_state": {"method": "r²SCAN", "program": "dft", "energy_above_hull_meV_per_atom": 0, "magnetic_order": "antiferromagnetic"}, "notes_on_the_results": {"notes": ["Another cut of this face gives 2.43 J/m², as the mean of its two sides.", "The remaining notes are on the crystal's structure and ground state.", "In its magnetic order, a distortion strains the crystal by up to 0.6%, which is averaged out in the structure that is given."]}, "run_times": {"this_property": ["The learned potential PET-OMat, first guess at the structure, which DFT may not use (8 atoms): 7 s on 4 vCPUs (Intel Xeon).", "The learned potential PET-OMat, screening and relaxations of candidate slabs, 3 runs (at most 96 atoms): from 33 s (1 face) to 93 s (8 faces) on 16 vCPUs (Intel Xeon), summing to 3.1 min.", "r²SCAN relaxation in a fixed cell, 6 runs (spin-polarised, cell with vacuum): from 13 min (32 atoms, 36 k-points, 5 steps) to 2.1 h (48 atoms, 36 k-points, 7 steps) on 16 vCPUs (AMD EPYC), summing to 5.9 h.", "r²SCAN single point, 10 runs (spin-polarised): from 2.2 min (8 atoms, 2,016 k-points) to 22 min (24 atoms, 144 k-points, cell with vacuum) on 16 vCPUs, summing to 1.7 h.", "r²SCAN single point (48 atoms, 72 k-points, spin-polarised, cell with vacuum): 15 min on 32 vCPUs (AMD EPYC).", "r²SCAN relaxation in a fixed cell, unfinished (64 atoms, 24 k-points, spin-polarised, cell with vacuum): 7.0 h on 16 vCPUs (Intel Xeon).", "Together these used 242 vCPU-hours.", "These runs were for 7 cuts of its faces together."]}}